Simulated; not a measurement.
{"formula": "CaMg3Cu", "space_group": "Cmmm", "property": "electric field gradients and quadrupole couplings", "method": {"name": "r²SCAN", "program": "dft", "known_error": "In our tests on 74 crystals, 83 quadrupole couplings of various elements lay typically 10% from the measured ones, and within 25% four times in five, though small ones can be far off."}, "notes": ["The gradients are for atoms at rest. Vzz is the tensor's principal value of largest size. A coupling is the size of eQVzz/h, for the isotope's tabulated quadrupole moment Q (Stone, IAEA, INDC(NDS)-0833, 2021). A site's number counts its element's sites in the structure's order."], "caution": "Some of these results are doubtful; see the notes after them.", "structure": {"cell": {"a": 8.552, "b": 12.638, "c": 4.254}, "sites": [["Ca", "4i", 0, 0.2919, 0], ["Mg", "2a", 0, 0, 0], ["Mg", "2c", 0.5, 0, 0.5], ["Mg", "8q", 0.1961, 0.1233, 0.5], ["Cu", "4g", 0.3127, 0, 0]], "relaxed_in": "r²SCAN", "starting_structure": "a calculated one from the Alexandria database"}, "values": {"sites": {"Ca": {"Vzz_1e21_V_per_m2": -0.86, "asymmetry": 0.75, "isotope": "43Ca", "quadrupole_coupling_size_MHz": 0.851, "highest_NQR_line_MHz": 0.171}, "Mg1": {"Vzz_1e21_V_per_m2": -1.48, "asymmetry": 0.08, "isotope": "25Mg", "quadrupole_coupling_size_MHz": 7.12, "highest_NQR_line_MHz": 2.13}, "Mg2": {"Vzz_1e21_V_per_m2": 2.1, "asymmetry": 0.2, "isotope": "25Mg", "quadrupole_coupling_size_MHz": 10.1, "highest_NQR_line_MHz": 3.01}, "Mg3": {"Vzz_1e21_V_per_m2": 0.35, "asymmetry": 0.94, "isotope": "25Mg", "quadrupole_coupling_size_MHz": 1.66, "highest_NQR_line_MHz": 0.445}, "Cu": {"Vzz_1e21_V_per_m2": -1.25, "asymmetry": 0.9, "Vzz_axis": "along a (towards a neighbouring Mg)", "isotope": "63Cu", "quadrupole_coupling_size_MHz": 6.65, "highest_NQR_line_MHz": 3.75}}}, "ground_state": {"method": "r²SCAN", "program": "dft", "energy_above_hull_meV_per_atom": 28, "magnetic_order": "none"}, "notes_on_the_results": {"notes": ["By Löwdin's projections, Cu's d orbitals hold 9.84 electrons, and dxy + dx²−y² − (dxz + dyz)/2 − dz² is 0.00, with z along the axis of Vzz. These counts move charge from anions to cations, so they compare only between sites with like neighbours, and to about 0.03 electron. A positive imbalance makes Vzz more positive, but uneven p orbitals, which aren't counted, often outweigh it.", "At Ca, Mg1, Mg2 and Mg3, a coarser mesh of k-points may change the gradient by up to a quarter, or by 0.04 × 10²¹ V/m² where it is small.", "Where the asymmetry is near 1, Vzz's sign and axis say little."]}, "run_times": {"this_property": ["r²SCAN single point with electric field gradients, 2 runs (10 atoms): 14 s (864 k-points) and 26 s (1,920 k-points) on 16 vCPUs (AMD EPYC).", "r²SCAN single point (10 atoms, 384 k-points): 30 s on 4 vCPUs (AMD EPYC).", "Together these used 13 vCPU-minutes."]}}